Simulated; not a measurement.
{"formula": "Sr2NiAgP2", "space_group": "P-6m2", "property": "Bader charges", "method": {"name": "r²SCAN, with Bader's analysis of the density", "program": "our DFT code", "known_error": "In our tests on over 100 crystals, our DFT code's and VASP's mean charges of an element differed by 0.01 e in the median, and by about 0.3 e at most, in perchlorates, where our DFT code's match a calculation with all the electrons."}, "notes": ["Sites are numbered by element in the order of the structure's list, and are given only where an element's atoms differ by 0.05 e or more.", "A Bader charge is not an oxidation state: in a salt it's usually smaller, and in an alloy it also counts how the atoms share the space.", "Our own script averages the atoms' charges, and gives any maximum of the density on a bond between two like atoms of a non-metal or metalloid to those atoms.", "Electrons between the atoms, as in an electride, count as an atom's unless the density has a maximum there."], "structure": {"cell": {"a": 4.15, "c": 8.74}, "sites": [["Sr", "2g", 0, 0, 0.2373], ["Ni", "1c", "1/3", "2/3", 0], ["Ag", "1f", "2/3", "1/3", 0.5], ["P", "1d", "1/3", "2/3", 0.5], ["P", "1e", "2/3", "1/3", 0]], "relaxed_in": "r²SCAN", "starting_structure": "a calculated one from the Open Quantum Materials Database"}, "values": {"mean_charges_e": {"Sr": 1.42, "Ni": -0.24, "Ag": -0.24, "P": -1.18}, "charges_of_unlike_sites_e": {"P1": -1.05, "P2": -1.31}, "mean_basin_volumes_Å3": {"Sr": 18.6, "Ni": 18.3, "Ag": 22.1, "P": 26.4}}, "ground_state": {"method": "r²SCAN", "program": "our DFT code", "energy_above_hull_meV_per_atom": 96, "magnetic_order": "none"}, "run_times": {"this_property": ["Our DFT code, r²SCAN single point with Bader charges (6 atoms, 864 k-points): 20 s on 4 vCPUs (AMD EPYC)."]}}